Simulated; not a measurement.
{"formula": "Bi2MgO4", "space_group": "C2/m", "property": "point defect", "of": {"defect": "interstitial O"}, "method": {"name": "HSE06 supercell at one k-point, with the atoms held where r²SCAN left them after a search in PBEsol, and corrected for its size", "program": "VASP 6.6.1, with our DFT code for the band gap and the permittivities, and pydefect 0.10.1 for the correction", "known_error": "This sort of defect wasn't checked systematically, but donors' levels deeper than 0.1 eV were 0.3 eV from measured ones on average, and anion vacancies' 0.5 eV; it binds localised holes less deeply than our study in r²SCAN, by up to 2 eV in the widest gaps."}, "notes": ["Charges from +4 to −2 were calculated, in a supercell of 56 atoms whose images lie 9.5 Å apart. There, at one mean-value k-point, away from Γ, VASP relaxed 19 defect structures with PBEsol, and then, with r²SCAN, the best at each charge that the defect held. A relaxation stops, often at its first step in the second functional, once it is predicted to gain under 4 meV more in the first or 8 meV in the second, and that gain is counted. One that runs out of steps may have up to 50 meV left. The size correction (after Kumagai and Oba) uses a static permittivity of 8 to 42 by axis.", "Each charge's spin was chosen at a k-point that splits degenerate levels, and in PBEsol unless another came close there, so a higher one may be the true one. Only its likeliest places were calculated, so a lower one may have been missed. Only the nearest neighbours are listed, so longer bonds may be left out."], "caution": "Some of these results are doubtful; see the notes after them.", "structure": {"cell": {"a": 10.306, "b": 3.365, "c": 6.701, "beta": 115.17}, "sites": [["Bi", "4i", 0.2051, 0, 0.2265], ["Mg", "2c", 0, 0, 0.5], ["O", "4i", 0.1679, 0, 0.8056], ["O", "4i", 0.3779, 0, 0.5502]], "relaxed_in": "r²SCAN", "starting_structure": "a calculated one from the Materials Project"}, "values": {"host_band_gap_eV": 3.23, "stable_charges": [4, 2, 0, -1, -2], "further_charges_may_be_stable": true, "transition_levels": [{"charges": "+4/+2", "above_valence_band_eV": 0.38, "below_conduction_band_eV": 2.85}, {"charges": "+2/0", "above_valence_band_eV": 1.14, "below_conduction_band_eV": 2.09}, {"charges": "0/-1", "above_valence_band_eV": 1.35, "below_conduction_band_eV": 1.88}, {"charges": "-1/-2", "above_valence_band_eV": 1.52, "below_conduction_band_eV": 1.71}]}, "ground_state": {"method": "r²SCAN", "program": "our DFT code", "energy_above_hull_meV_per_atom": 49, "magnetic_order": "none"}, "notes_on_the_results": {"notes": ["VASP then ran HSE06 on eight of the defect's structures and on the perfect cell, with the atoms held. Those are the states that were stable in r²SCAN or might become so, and the hybrid hasn't tested any other charge. The valence-band top is the perfect cell's highest level, moved by r²SCAN's step from its k-point to the true top, and the gap of 3.2 eV is HSE06's by our DFT code. These values leave out spin–orbit coupling, which narrows the ground state's gap by 0.08 eV.", "As the Fermi level rises through the gap, the defect's charge goes from +4 to +2, then 0, then −1, then −2. (+4/+2) lies 0.38 eV above the valence-band top and 2.85 eV below the conduction-band bottom. It takes more than one electron at once, but there the charge +3 lies 0.03 eV higher, so near that a negative U isn't shown. (+2/0) lies 1.14 eV above the valence-band top and 2.09 eV below the conduction-band bottom. It takes more than one electron at once (negative U), and there the charge +1 lies 0.35 eV higher. (0/−1) lies 1.35 eV above the valence-band top and 1.88 eV below the conduction-band bottom. (−1/−2) lies 1.52 eV above the valence-band top and 1.71 eV below the conduction-band bottom.", "Counting from the valence-band top, the study from r²SCAN's energies, in the same gap, has (+4/+3) at 0.46 eV; (+3/+2) at 0.51 eV; (+2/0) at 1.02 eV; (0/−1) at 1.28 eV; (−1/−2) at 1.41 eV. That study's energy at a charge of −1 isn't plain r²SCAN's, whose self-interaction tends to spread a carrier. The trapped hole's energy is taken from its orbital, as calculated in the same structure without that carrier.", "At a charge of −2, it has 4 Bi at 2.42 to 2.46 Å and 2 O at 2.72 Å. At a charge of −1, with one unpaired electron and 84% of the atoms' spin on one O, it has 4 Bi at 2.53 to 2.56 Å and 8 O at 2.69 to 3.09 Å. At a charge of 0, it has 2 Bi at 1.99 to 2.39 Å. At a charge of +2, it has 1 O at 1.45 Å. At a charge of +4, it has 1 O at 1.42 Å.", "At a charge of +2, HSE06 leaves a force of 0.9 eV/Å, net of any in the perfect cell, on an atom, so that state might gain up to some tenths of an eV by relaxing. With self-interaction taken out, the study in r²SCAN traps a hole 1.41 eV from the valence-band top, at a charge of −1. Methods can differ by half an eV or more on such a carrier, even on one structure.", "The charge −1 is stable by only 0.08 eV, which is within this method's error, so it may not be stable at all. In the study in r²SCAN, the last hole at a charge of +4 is bound hardly more deeply, if at all, than one that traps itself in the perfect crystal, which gains 0.36 eV with its self-interaction avoided. So it may belong or pass to the host, and that charge may not be stable. In such a compound of Bi, HSE06's gap may be too wide as well as too narrow, and the levels' depths err with it.", "The remaining notes are on the crystal's structure and ground state.", "The crystal's relaxation began in space group C2/m with 14 atoms in the primitive cell, and ended within 0.03 Å of a smaller cell in that group.", "Another structure of this formula, one built by analogy with a form of MgSb₂O₄, in space group P4_2/mbc, lies 39 meV per atom below the crystal.", "Without spin–orbit coupling, a wide gap in r²SCAN of an oxide of Bi is typically within about 10% of the measured edge of absorption."]}, "run_times": {"this_property": ["Our DFT code, r²SCAN single point, 2 runs (7 atoms): 7 s (108 k-points) and 19 s (450 k-points) on 4 vCPUs.", "Our DFT code, HSE06 single point with band energies (7 atoms, 108 k-points, bands at 3 k-points): 45 s on 16 vCPUs (Intel Xeon).", "Our DFT code, r²SCAN single point with band energies (7 atoms, 225 k-points, bands at 4 k-points): 9 s on 4 vCPUs (Intel Xeon Platinum 8488C).", "Our DFT code, r²SCAN DFPT Γ-point phonons, permittivity and Born charges with their ground state (7 atoms, 108 k-points, further k-points of its own for the field's response): 13 s on 16 vCPUs (AMD EPYC).", "pydefect, finite-size charge corrections, 37 runs: 2 to 5 s each on 4 vCPUs, summing to 1.8 min.", "Its runs, timed or not, include those on the perfect crystal, and the semilocal search for the defect's structures."]}}